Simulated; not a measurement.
{"formula": "Sc2NiPt2", "space_group": "Immm", "property": "Bader charges", "method": {"name": "r²SCAN, with Bader's analysis of the density", "program": "our DFT code", "known_error": "In our tests on over 100 crystals, our DFT code's and VASP's mean charges of an element differed by 0.01 e in the median, and by about 0.3 e at most, in perchlorates, where our DFT code's match a calculation with all the electrons."}, "notes": ["A Bader charge is not an oxidation state: in a salt it's usually smaller, and in an alloy it also counts how the atoms share the space.", "Our own script averages the atoms' charges, and gives any maximum of the density on a bond between two like atoms of a non-metal or metalloid to those atoms.", "Electrons between the atoms, as in an electride, count as an atom's unless the density has a maximum there.", "The values leave out spin–orbit coupling."], "caution": "The crystal's structure or ground state is in some doubt; see the notes after the results.", "structure": {"cell": {"a": 4.14, "b": 5.482, "c": 7.632}, "sites": [["Sc", "4i", 0, 0, 0.301], ["Ni", "2b", 0, 0.5, 0.5], ["Pt", "4g", 0, 0.2605, 0]], "relaxed_in": "r²SCAN", "starting_structure": "a calculated one from the Alexandria database"}, "values": {"mean_charges_e": {"Sc": 1.67, "Ni": -0.23, "Pt": -1.55}, "mean_basin_volumes_Å3": {"Sc": 10.8, "Ni": 15.6, "Pt": 24.7}}, "ground_state": {"method": "r²SCAN", "program": "our DFT code", "energy_above_hull_meV_per_atom": 105, "magnetic_order": "ferromagnetic", "kind_of_order_is_decided_in_this_method": false}, "notes_on_the_results": {"notes": ["The remaining notes are on the crystal's structure and ground state.", "The magnetic order is undecided, since the lowest states are too close to rank with confidence. DFT often gives a metal weak moments that the real one lacks, so this one's may not be real."]}, "run_times": {"this_property": ["Our DFT code, r²SCAN single point with Bader charges (5 atoms, 1,152 k-points, spin-polarised): 2.4 min on 4 vCPUs (Intel Xeon)."]}}